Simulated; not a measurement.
{"material": "amorphous As₂₉Se₅₃Te₁₈", "nominal_atomic_percent": {"As": 29.0, "Se": 53.0, "Te": 18.0}, "how_its_cells_were_made": "A learned potential (a NEP) cooled 6 melts of about 100 atoms (starting temperature 1200 K) at 0.7 K/ps, under 0.3 GPa, and another, PET-MAD, annealed them. VASP, in r²SCAN+rVV10 without spin, then relaxed each glass's atoms and volume at 0 K. The melts were cooled under a load, which was chosen to bring six trial glasses near their measured densities. So fast a quench leaves more disorder than a real glass has, and the composition may really crystallise or unmix.", "cell": "Number 6 of 6. One cell's values scatter about the glass's.", "atoms_in_the_cell": {"As": 30, "Se": 54, "Te": 18}, "structure": {"method": "A learned potential's quench, last relaxed in r²SCAN+rVV10 by our DFT code.", "cubic_cell_side_angstrom": 14.615, "positions_angstrom": {"As": [[4.69, 5.55, 13.71], [11.85, 2.59, 4.14], [5.99, 3.91, 10.88], [8.0, 7.66, 1.36], [2.82, 12.49, 14.29], [1.43, 12.49, 9.56], [10.22, 3.62, 2.47], [5.44, 3.88, 7.56], [3.55, 3.13, 4.73], [11.46, 6.85, 10.92], [5.41, 3.68, 1.72], [7.63, 13.64, 11.21], [10.29, 3.87, 8.92], [11.69, 12.86, 13.81], [3.47, 8.95, 2.46], [0.31, 2.86, 2.13], [1.58, 3.66, 13.66], [9.85, 5.77, 5.96], [5.99, 10.77, 0.47], [14.05, 5.89, 8.26], [13.23, 6.67, 5.11], [13.0, 11.47, 10.61], [7.37, 11.96, 8.14], [8.16, 11.05, 4.79], [10.22, 12.55, 2.63], [10.1, 5.76, 14.0], [3.69, 6.6, 10.63], [0.4, 3.5, 5.87], [9.06, 10.47, 11.42], [0.65, 0.77, 11.74]], "Se": [[10.12, 11.53, 0.43], [9.28, 6.68, 11.88], [3.95, 3.2, 13.49], [11.99, 10.3, 12.49], [12.79, 6.54, 13.03], [7.93, 2.49, 11.18], [13.58, 8.15, 3.22], [0.89, 0.22, 9.39], [4.4, 2.77, 9.47], [10.53, 0.82, 5.06], [6.79, 5.23, 9.0], [5.28, 9.21, 8.76], [0.89, 3.14, 11.42], [10.27, 5.74, 3.57], [3.86, 10.34, 14.04], [5.46, 10.22, 2.76], [0.87, 1.62, 0.1], [2.81, 6.79, 12.9], [12.07, 4.46, 10.51], [0.25, 7.52, 6.66], [10.38, 1.45, 8.88], [5.55, 8.15, 10.83], [4.65, 14.04, 14.16], [6.82, 8.68, 14.12], [7.03, 14.17, 8.93], [2.18, 8.13, 9.57], [11.24, 7.74, 6.06], [5.48, 11.75, 6.54], [13.47, 4.62, 1.24], [7.72, 12.61, 3.03], [13.34, 9.64, 9.13], [7.21, 2.37, 6.99], [9.86, 12.68, 10.77], [8.16, 2.53, 3.18], [9.05, 12.56, 6.47], [12.81, 0.58, 11.44], [6.66, 4.27, 3.73], [10.36, 10.5, 3.86], [0.54, 11.81, 11.67], [6.78, 11.4, 11.57], [1.09, 4.13, 8.07], [1.76, 4.87, 4.42], [3.71, 2.17, 2.53], [13.17, 1.26, 2.54], [10.33, 7.78, 0.64], [7.86, 5.46, 0.39], [0.36, 6.81, 10.3], [3.03, 8.75, 4.83], [4.21, 5.79, 1.46], [2.74, 12.7, 2.09], [11.4, 4.12, 6.79], [13.8, 12.61, 0.37], [1.71, 10.68, 2.55], [1.91, 1.59, 5.63]], "Te": [[9.41, 9.18, 9.16], [14.1, 13.52, 4.77], [13.15, 11.83, 2.71], [0.33, 6.68, 1.65], [11.56, 10.84, 7.66], [11.62, 2.21, 12.92], [12.02, 0.55, 7.13], [4.21, 13.95, 6.67], [13.71, 8.85, 13.79], [4.3, 6.71, 5.68], [8.21, 14.39, 14.41], [14.2, 11.33, 6.34], [7.55, 2.36, 13.74], [6.49, 7.98, 6.83], [5.85, 1.01, 5.28], [4.31, 0.12, 11.68], [10.81, 0.6, 0.52], [3.94, 12.38, 10.37]]}}, "density": {"method": "The volume that VASP's r²SCAN+rVV10 gave after the learned potential's quench.", "known_error": "It was about 4% under the measured density in 32 chalcogenide glasses and films.", "g_per_cm3": 4.69}, "thermal_conductivity": {"method": "Calculated by the harmonic theory of Allen and Feldman, in r²SCAN+rVV10 without spin, by our plane-wave PAW DFT code. That relaxed the cell's atoms again at its volume, to 0.003 eV/Å, and found its force constants by perturbation theory, at 300 eV and Γ. They were interpolated to 4×4×4 wavevectors, with the long-ranged forces of the Born charges. A mode's diffusivity sums its couplings to the others by the heat flux, and we gave that sum's delta function a Gaussian's standard deviation of 0.34 meV, which is four spacings of the lower half of the modes. The modes have Bose–Einstein statistics, and the structure is frozen at every temperature. Anharmonicity, the long free paths of sound waves, any electrons' heat and a film's interfaces are left out.", "known_error": "It usually reads low, and it failed its check on changes. For about 35 chalcogenide glasses and films at room temperature, it gave a median of about 0.75 of the measured value, and 0.6 to 1.15 for eight in ten. Most bulk selenides read about 0.7, as did Ge₂Sb₂Te₅, the best-measured film, while one laboratory's films and two Te-rich glasses mostly read high. It followed the changes among bulk Ge–Ga–Se glasses, but among like tellurides it did worse than assuming none. Other temperatures are unchecked, and many such glasses soften or crystallise below 600 K.", "cautions": ["Some of these results are doubtful; see the notes after them."], "at_300_k_w_per_m_k": 0.136, "along_x_y_and_z_at_300_k_w_per_m_k": [0.133, 0.111, 0.164], "by_temperature_w_per_m_k": {"100 K": 0.124, "150 K": 0.131, "200 K": 0.134, "250 K": 0.135, "300 K": 0.136, "400 K": 0.137, "500 K": 0.137, "600 K": 0.137}, "notes_on_the_results": {"cautions": ["In this cell, some interpolated modes away from Γ are imaginary, and are left out."]}}, "dielectric_response": {"method": "Perturbation theory in r²SCAN+rVV10 by our DFT code, on one shifted k-point, with the ions' part from the harmonic modes at Γ. One soft mode can dominate that part in a cell.", "known_error": "These weren't checked against measurements, and defect levels in a quenched cell's gap can inflate them. In 99 chalcogenide cells the electronic constant was a median 6% above that of a method in VASP, and the static one 9%. In this cell, the program warned that the k-points may be too few for this response.", "electronic_dielectric_constant": 9.61, "static_dielectric_constant": 15.8, "mean_born_charges_e": {"As": 1.75, "Se": -1.08, "Te": 0.33}}, "run_times": ["r²SCAN+rVV10 relaxation, perturbation theory with a field and Allen–Feldman sums in our DFT code (102 atoms): 1,259 s on 16 vCPUs (AMD EPYC)."]}